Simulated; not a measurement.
{"formula": "Y2TiAu3Al4", "space_group": "P-4m2", "property": "relaxed structure and formation energy", "method": {"name": "r²SCAN", "program": "our DFT code", "known_error": "On alloys and other crystals with few anions or none in our tests, it missed measured formation enthalpies by 0.05 eV per atom and volumes by 1.5% on average. Its competing phases and elements may have used any of our builds. Put on one zero, their energies agreed within 0.13 meV per atom in nine of ten, but about one magnetic run in fifty ended in another state."}, "notes": ["A learned potential took the relaxation's first steps, and DFT finished it. No distortion of lower symmetry was looked for, except any that an order of spins or orbitals brings, so the crystal may be unstable against one.", "The values with spin–orbit coupling rest on a further run, with no atom moved and the spins started along c. All the others leave it out. In our tests on six compounds, our DFT code and VASP differed by 0.01 eV per atom on average in the coupling's effect on the formation energy.", "The hull is built from a list of measured and predicted phases of these elements, in the same method. Most of those were relaxed by a learned potential and then loosely by DFT, which in a few left the potential's cell as it was.", "In our tests the cohesive energies of 22 transition metals missed by 0.4 eV per atom on average, and a compound carries its elements' errors in proportion.", "The states at the Fermi level are averaged over about 0.1 eV.", "A label such as Au1 counts that element's sites, in the structure's order.", "The formation energy is relative to hcp Y (ferromagnetic in r²SCAN, unlike the real metal; the moments lower that metal by about 40 meV per Y atom), ω-Ti (lower in r²SCAN than its usual form), fcc Au and fcc Al.", "Our list of phases has no other structure of this formula, so none was compared."], "caution": "Some of these results are doubtful; see the notes after them.", "values": {"formation_energy_eV_per_atom": -0.673, "energy_above_hull_meV_per_atom": 77, "cohesive_energy_eV_per_atom": 4.43, "band_gap_eV": 0.0, "states_at_fermi_level_per_eV_per_atom": 0.45, "unenhanced_sommerfeld_coefficient_mJ_per_K2_per_mol_of_atoms": 1.07, "density_g_per_cm3": 7.82, "volume_Å3_per_atom": 19.62, "magnetic_order": "antiferromagnetic", "kind_of_order_is_decided_in_this_method": true, "net_moment_μB_per_formula_unit": 0.0, "formation_energy_with_spin_orbit_eV_per_atom": -0.705, "band_gap_with_spin_orbit_eV": 0.0, "states_at_fermi_level_with_spin_orbit_per_eV_per_atom": 0.47, "dimensions_of_bonding": 3, "is_polar": false, "nearest_neighbours_Å": {"Au–Al": 2.49, "Ti–Al": 2.64, "Y–Al": 3.18}, "neighbours": {"Y": "8 Al (4 at 3.18 and 4 at 3.50 Å), 6 Au (4 at 3.23 and 2 at 3.49 Å) and 2 Ti at 3.49 Å", "Ti": "4 Al at 2.64 Å, 4 Au at 2.96 Å and 4 Y at 3.49 Å [distorted cuboctahedron]", "Au1": "4 Al at 2.64 Å, 4 Ti at 2.96 Å and 4 Y at 3.49 Å [distorted cuboctahedron]", "Au2": "5 Al (1 at 2.49 and 4 at 2.57 Å) and 4 Y at 3.23 Å", "Al1 and Al2": "4 Au at 2.57 Å, 4 Al at 2.96 Å and 4 Y at 3.50 Å [distorted cuboctahedron]", "Al3": "3 Au (1 at 2.49 and 2 at 2.64 Å), 2 Ti at 2.64 Å and 4 Y at 3.18 Å"}, "lowest_mixture_of_other_formulas": [{"formula": "YAu2Al2", "space_group": "P4/nmm", "share_of_atoms": 0.4, "formation_energy_eV_per_atom": -0.786, "structure_is_by_analogy": true}, {"formula": "YAuAl", "space_group": "Pnma", "share_of_atoms": 0.36, "formation_energy_eV_per_atom": -0.885, "structure_is_from": "the Materials Project"}, {"formula": "TiAl2", "space_group": "I4_1/amd", "share_of_atoms": 0.12, "formation_energy_eV_per_atom": -0.471, "structure_is_from": "the Materials Project"}, {"formula": "Ti3AuAl2", "space_group": "Cmmm", "share_of_atoms": 0.12, "formation_energy_eV_per_atom": -0.501, "structure_is_from": "OQMD"}], "energy_above_that_mixture_meV_per_atom": 77}, "structure": {"cell": {"a": 4.183, "c": 11.212}, "sites": [["Y", "2g", 0, 0.5, 0.2496], ["Ti", "1a", 0, 0, 0], ["Au", "1b", 0.5, 0.5, 0], ["Au", "2g", 0, 0.5, 0.6339], ["Al", "1c", 0.5, 0.5, 0.5], ["Al", "1d", 0, 0, 0.5], ["Al", "2g", 0, 0.5, 0.8557]], "relaxed_in": "r²SCAN", "before_relaxation": {"source": "a calculated one from the Alexandria database", "space_group": "P-4m2", "cell": {"a": 4.201, "c": 11.283}, "sites": [["Y", "2g", 0, 0.5, 0.2479], ["Ti", "1a", 0, 0, 0], ["Au", "1b", 0.5, 0.5, 0], ["Au", "2g", 0, 0.5, 0.6344], ["Al", "1c", 0.5, 0.5, 0.5], ["Al", "1d", 0, 0, 0.5], ["Al", "2g", 0, 0.5, 0.8562]]}}, "notes_on_the_results": {"notes": ["DFT often gives a metal weak moments that the real one lacks, so this one's may not be real."]}, "run_times": {"relaxation_and_ground_state": ["The learned potential PET-MAD, first guess at the structure, which DFT may not use (10 atoms): 10 s on 4 vCPUs (AMD EPYC).", "Our DFT code, r²SCAN single point, 7 runs (10 atoms): from 8 s (50 k-points, spin-polarised) to 35 s (432 k-points, spin-polarised) on 4 vCPUs, summing to 2.4 min.", "Our DFT code, r²SCAN single point, 9 runs (spin-polarised): from 21 s (20 atoms, 100 k-points, light settings) to 2.4 min (40 atoms, 144 k-points) on 16 vCPUs (Intel Xeon), summing to 9.2 min.", "Our DFT code, r²SCAN relaxation, 4 runs (spin-polarised): from 29 s (10 atoms, 196 k-points, 5 steps) to 2.9 min (40 atoms, 144 k-points, 5 steps) on 16 vCPUs (Intel Xeon), summing to 5.3 min.", "Our DFT code, r²SCAN single point with band energies (20 atoms, 288 k-points, bands at 65 k-points, spin-polarised): 85 s on 16 vCPUs (Intel Xeon).", "Our DFT code, r²SCAN single point with density of states (20 atoms, 75 k-points, 600-point k-mesh for the density of states, spin-polarised): 46 s on 16 vCPUs (Intel Xeon).", "Our DFT code, r²SCAN+SOC single point with density of states (20 atoms, 75 k-points, 600-point k-mesh for the density of states): 2.5 min on 16 vCPUs (Intel Xeon).", "Together these used 5.3 vCPU-hours."]}}